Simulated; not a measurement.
{"material": "amorphous Si₆₂H₂₄N₇O₇ at 2.115 g/cm³", "nominal_atomic_percent": {"H": 24.0, "N": 7.0, "O": 7.0, "Si": 62.0}, "how_its_cells_were_made": "Learned potentials (NEPs) cooled 6 melts of about 118 atoms (starting temperature 2200 to 2500 K) at 4.9 to 22 K/ps, at the stated density. Of several coolings of each, the amorphous one of lowest energy was annealed by the learned potential PET-MAD. The amorphous ones were 5 from NEP89 and 1 from the NEP fitted to PBEsol. VASP, in r²SCAN+rVV10 without spin, then relaxed each glass's atoms at 0 K. Springs hindered gas molecules from forming while it was hot, and O from bonding to C or H. The density is an input. So fast a quench leaves far more dangling bonds than a real film has, and the composition may really crystallise or unmix.", "caution": "Some of these results are doubtful; see the notes after them.", "remarks": ["The cells together hold free molecules, which a real film might lose: 1 H3N."], "cell": "Number 5 of 6. One cell's values scatter about the glass's.", "atoms_in_the_cell": {"H": 29, "N": 9, "O": 8, "Si": 74}, "structure": {"method": "A learned potential's quench, last relaxed in r²SCAN+rVV10 by our DFT code.", "cubic_cell_side_angstrom": 12.285, "positions_angstrom": {"H": [[6.63, 9.74, 5.6], [8.27, 6.5, 6.65], [8.72, 11.68, 6.88], [5.29, 1.36, 3.75], [5.88, 3.2, 10.54], [5.56, 9.06, 11.42], [9.74, 0.66, 9.21], [5.64, 1.5, 0.37], [7.84, 7.46, 11.53], [8.81, 4.14, 11.29], [9.16, 10.63, 4.1], [4.64, 11.8, 2.62], [8.32, 3.44, 5.29], [11.79, 8.15, 4.35], [5.85, 7.32, 8.98], [6.45, 8.73, 7.18], [6.13, 5.64, 11.61], [6.47, 10.63, 0.71], [8.04, 7.05, 9.14], [9.14, 10.96, 1.63], [4.81, 9.3, 1.53], [0.82, 3.66, 8.84], [4.48, 5.66, 9.11], [10.22, 4.82, 6.48], [5.98, 7.83, 3.99], [10.49, 7.34, 6.05], [6.48, 3.78, 0.84], [7.99, 4.48, 8.25], [5.22, 3.3, 5.82]], "N": [[6.37, 11.68, 7.83], [7.18, 1.03, 5.54], [7.44, 12.21, 2.99], [6.65, 0.72, 10.34], [6.97, 11.43, 0.33], [2.75, 4.36, 10.52], [6.8, 10.68, 5.26], [4.58, 11.57, 11.56], [2.09, 5.52, 8.01]], "O": [[8.58, 4.49, 2.24], [7.75, 6.89, 2.45], [7.29, 9.51, 2.83], [7.35, 2.56, 3.25], [8.45, 8.15, 4.72], [9.32, 5.78, 4.37], [9.7, 8.5, 2.44], [6.75, 5.35, 4.24]], "Si": [[0.85, 5.24, 4.91], [11.64, 2.39, 7.54], [8.28, 8.27, 3.09], [10.88, 9.21, 1.58], [0.16, 5.09, 1.26], [9.16, 6.92, 5.55], [3.84, 2.96, 6.31], [2.48, 4.89, 1.73], [2.25, 2.77, 2.73], [12.19, 6.27, 10.33], [8.51, 7.89, 10.27], [2.9, 8.72, 5.64], [2.99, 12.18, 11.63], [5.15, 10.23, 10.59], [4.25, 6.83, 6.08], [3.38, 3.92, 12.08], [2.79, 1.62, 4.66], [3.51, 10.98, 5.7], [9.93, 2.15, 9.16], [10.52, 9.75, 8.68], [1.58, 10.6, 0.24], [3.93, 9.84, 8.71], [1.68, 10.85, 2.58], [1.89, 7.51, 10.38], [11.69, 4.63, 6.69], [8.69, 10.21, 10.01], [7.97, 2.98, 8.25], [3.51, 11.95, 3.59], [0.15, 11.1, 9.18], [11.58, 11.58, 5.2], [11.49, 9.75, 6.64], [2.61, 1.8, 0.6], [0.29, 1.49, 0.24], [3.04, 5.7, 9.46], [10.39, 10.03, 11.7], [10.83, 8.12, 10.31], [0.13, 7.42, 1.39], [6.84, 11.47, 9.5], [6.74, 1.2, 3.88], [10.74, 2.38, 3.74], [8.09, 5.55, 3.32], [7.31, 11.83, 6.43], [0.98, 8.31, 6.97], [7.7, 10.75, 3.82], [5.28, 8.07, 7.83], [2.74, 5.09, 6.44], [3.79, 8.22, 1.69], [10.51, 1.34, 5.79], [4.18, 1.72, 8.31], [4.45, 6.07, 2.1], [1.4, 3.31, 10.16], [0.55, 7.3, 3.69], [8.33, 2.21, 6.11], [8.14, 12.03, 1.4], [5.49, 4.79, 0.38], [2.0, 8.31, 0.23], [0.2, 3.78, 3.2], [8.8, 2.9, 2.55], [1.71, 9.34, 8.93], [2.34, 8.75, 3.43], [12.01, 3.65, 11.74], [6.17, 2.18, 9.49], [4.61, 11.8, 7.6], [0.91, 0.67, 8.01], [2.38, 1.24, 9.71], [12.05, 11.65, 11.46], [11.69, 11.07, 2.9], [0.44, 6.2, 8.05], [5.94, 0.29, 11.85], [1.5, 12.28, 5.87], [9.84, 3.06, 11.28], [11.23, 0.89, 2.0], [5.48, 6.44, 4.16], [9.32, 1.59, 0.74]]}}, "density": {"method": "It's an input.", "g_per_cm3": 2.11}, "pressure": {"method": "The static pressure at that density, in r²SCAN+rVV10 by our DFT code.", "known_error": "It was within 1.5 GPa of VASP's in 19 films. It depends on the quench, and isn't a prediction of a deposited film's stress.", "gpa": 2.8}, "thermal_conductivity": {"method": "Calculated by the harmonic theory of Allen and Feldman, in r²SCAN+rVV10 without spin, by our plane-wave PAW DFT code. That relaxed the cell's atoms again at its volume, to 0.003 eV/Å, and found its force constants by perturbation theory, at 500 eV and the k-point (¼, ¼, ¼). They were interpolated to 4×4×4 wavevectors. The long-ranged forces of the Born charges are left out in this cell, and the levels there are smeared by 0.05 eV. A mode's diffusivity sums its couplings to the others by the heat flux, and we gave that sum's delta function a Gaussian's standard deviation of 1.2 meV, which is four spacings of the lower half of the modes. The modes have Bose–Einstein statistics, and the structure is frozen at every temperature. Anharmonicity, the long free paths of sound waves, any electrons' heat and a film's interfaces are left out.", "known_error": "It failed its check, and can read far too low. For 17 films of silicon nitride, silicon and carbon at room temperature, it gave a median 0.7 of the measured value, and 0.4 to 1.0 for eight in ten. It told them apart no better than one constant does. Hydrogenated silicon came out at a third of the measured value, and a bulk diamond-like carbon at under a tenth. Three carbon films read 0.8 to 1.5 at room temperature, and 0.4 to 0.9 at 100 K.", "at_300_k_w_per_m_k": 0.54, "along_x_y_and_z_at_300_k_w_per_m_k": [0.447, 0.556, 0.617], "by_temperature_w_per_m_k": {"100 K": 0.324, "150 K": 0.422, "200 K": 0.48, "250 K": 0.516, "300 K": 0.54, "400 K": 0.567, "500 K": 0.582, "600 K": 0.59}, "notes_on_the_results": {"cautions": ["Its response to a field was very uneven, or off by over 10% by the program's estimate, so it was run again without the field."]}}, "notes_on_the_results": {"caution": ["Some or all of this glass's cells have partly unmixed, into domains about as wide as a cell. So the values can depend on the cell's size, and needn't be a uniform glass's."]}, "run_times": ["r²SCAN+rVV10 relaxation, perturbation theory with a field and Allen–Feldman sums in our DFT code (120 atoms): 1,870 s on 16 vCPUs (AMD EPYC).", "r²SCAN+rVV10 relaxation, perturbation theory and Allen–Feldman sums in our DFT code (120 atoms): 1,845 s on 16 vCPUs (AMD EPYC)."]}